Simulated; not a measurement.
{"material": "amorphous Zn₇₅Sn₁₆Ge₉ oxide", "family": "amorphous oxide semiconductors", "design": {"base": "Zn", "second": "Ge", "second_percent": 9, "third": "Sn", "third_percent": 16, "fourth": null, "fourth_percent": 0}, "nominal_atomic_percent": {"Ge": 4.0, "O": 55.56, "Sn": 7.11, "Zn": 33.33}, "method": "One cell of this glass, which learned potentials quenched from the melt and DFT then relaxed. One cell's values scatter about the glass's. Springs kept the hot anions from pairing. So fast a quench leaves more disorder than a real glass has, and the composition may really crystallise or unmix. VASP then calculated the cells in r²SCAN+rVV10 at one k-point, without spin. A cell counts as relaxed if no force is over 0.15 eV/Å. A learned potential proposes how the ions follow a strain or a field, and directions in which it slides are pinned. That can leave one cell's modulus a fifth too high. The moduli are Voigt's averages, an upper bound. Neighbours are counted within 1.32 times the cation's usual distance to its three nearest anions, and their means are over the cations. The mean bond length averages each kind of bond's median. The formation energy is from the elements' crystals and molecules, whose runs had their own cutoff and k-meshes, with no correction. The electrons' responses are plain r²SCAN's. ε∞ is from our DFT code, by perturbation theory on a 3×3×3 mesh, with the cells as VASP had relaxed them. The ions' part of κ is VASP's, with Born charges from a finite field at one k-point. The spectrum is VASP's, of independent electrons on a 3×3×3 mesh, with the empty bands raised by HSE06's shift. Tauc's line is fitted where α is 30,000 to 200,000 per cm, and no gap is given where it ends well below the cells' lowest transitions. The index is at 633 nm, from our DFT code's ε∞, with that spectrum's dispersion.", "check_against_measurements": {"summary": "Against measurements on dense films and bulk glasses of oxides and oxynitrides, this method's mean error, and its root-mean-square error in a change, were: density 1% low and 5% (45 cases); Young's modulus 18% low and 21% (29 cases); index 1% high and 3% (34 cases); dielectric constant κ 3% low and 37% (76 cases); Tauc gap 13% low and 23% (31 cases, and 1 with no value). Over amorphous materials of all sorts, they were 1% high and 2% for 50 bond lengths, and 1% high and 13% for 53 coordination numbers. No formation energy or thermal conductivity was compared. Those cases had ε∞ from VASP's finite field at one k-point, so the index and κ with our DFT code's ε∞ haven't been compared with measurements.", "properties": {"density": {"bar": "met", "least_change_taken_as_resolved": "12%"}, "Young's modulus": {"bar": "missed, with an error in a change of 21% (23% among films), against a bar of 11% and 64% for predicting no change", "least_change_taken_as_resolved": "26%"}, "refractive index": {"bar": "missed, with an error in a change of 4.1% among films, against a bar of 3.5% and 19% for predicting no change", "least_change_taken_as_resolved": "7%"}, "dielectric constant κ": {"bar": "missed, with an error in a change of 37% (45% among films), against a bar of 15% and 90% for predicting no change", "least_change_taken_as_resolved": "57%"}, "mean bond length": {"bar": "missed, with an error in a change of 2.7% among films, against a bar of 2% and 22% for predicting no change", "least_change_taken_as_resolved": "4%"}, "mean coordination number": {"bar": "missed, with an error in a change of 13% (15% among films), against a bar of 10% and 69% for predicting no change", "least_change_taken_as_resolved": "17%"}}}, "atoms_in_the_cell": {"Ge": 4, "O": 55, "Sn": 7, "Zn": 33}, "density_g_per_cm3": 5.652, "youngs_modulus_gpa": 90.288, "mean_coordination": 4.568, "mean_bond_length_angstrom": 1.99, "formation_energy_ev_per_atom": -1.621, "static_dielectric_constant": 12.735, "refractive_index": 2.067, "bulk_modulus_gpa": 89.027, "shear_modulus_gpa": 33.918, "electronic_dielectric_constant": 4.059, "hse06_gap_between_levels_at_gamma_ev": 2.317, "failures": [], "structure_from_the_learned_potential": {"cubic_cell_side_angstrom": 10.721, "positions_angstrom": {"Ge": [[8.813, 0.531, 5.097], [9.067, 6.156, 9.515], [5.805, 4.596, 6.359], [10.128, 7.929, 1.389]], "O": [[7.73, 3.944, 0.781], [3.433, 3.131, 1.989], [7.561, 2.552, 8.807], [1.615, 6.18, 8.464], [5.127, 5.554, 2.905], [6.537, 8.325, 9.95], [8.592, 8.924, 1.889], [6.226, 6.246, 5.982], [3.182, 8.731, 10.518], [4.062, 9.71, 6.477], [2.979, 8.286, 2.817], [2.1, 1.381, 6.06], [5.371, 5.572, 0.1], [7.206, 3.628, 5.872], [1.438, 9.837, 8.101], [4.704, 3.702, 5.171], [9.206, 1.593, 0.824], [1.534, 9.092, 5.142], [5.329, 2.754, 10.308], [9.593, 1.478, 6.349], [0.451, 3.487, 1.701], [4.46, 10.64, 9.268], [4.31, 7.56, 8.141], [7.528, 5.683, 8.886], [8.014, 6.698, 3.335], [4.996, 1.748, 7.111], [0.116, 6.745, 2.506], [6.055, 8.533, 4.546], [9.63, 7.424, 8.42], [0.249, 9.44, 2.085], [9.696, 0.966, 3.587], [1.551, 0.633, 0.37], [2.297, 3.485, 9.916], [0.495, 8.102, 10.704], [1.91, 0.329, 3.261], [9.995, 4.036, 4.49], [4.17, 10.572, 1.61], [7.008, 0.024, 7.776], [9.467, 10.421, 9.21], [2.049, 5.228, 3.794], [4.934, 4.756, 7.868], [2.173, 4.078, 6.889], [6.679, 0.285, 10.665], [4.603, 0.424, 4.218], [5.551, 8.251, 1.679], [10.206, 4.851, 9.938], [7.129, 0.769, 4.888], [3.38, 6.804, 5.646], [8.883, 6.851, 0.439], [0.11, 2.152, 8.69], [0.286, 6.6, 5.266], [6.21, 2.518, 2.573], [9.243, 9.547, 4.991], [2.709, 5.832, 0.826], [10.291, 4.66, 7.203]], "Sn": [[5.861, 1.429, 8.879], [3.313, 9.289, 8.374], [2.856, 10.628, 5.016], [0.935, 4.077, 8.61], [1.987, 7.249, 4.326], [2.207, 9.87, 1.544], [5.197, 9.603, 0.153]], "Zn": [[8.774, 1.279, 8.146], [9.243, 0.01, 1.817], [5.761, 0.138, 6.184], [9.055, 3.579, 6.257], [4.882, 9.334, 3.249], [7.954, 8.547, 3.967], [4.281, 6.71, 1.504], [0.891, 0.934, 7.44], [0.245, 9.963, 3.97], [3.747, 4.322, 3.543], [6.258, 4.461, 1.829], [10.397, 2.681, 3.22], [5.737, 6.618, 9.163], [3.492, 2.729, 6.595], [3.257, 5.828, 7.368], [2.021, 6.963, 10.204], [1.987, 2.448, 0.868], [7.157, 1.966, 0.89], [9.623, 5.899, 3.918], [10.579, 0.963, 10.267], [4.968, 7.84, 6.132], [3.932, 4.17, 10.718], [6.758, 4.107, 9.743], [4.465, 1.593, 2.495], [1.319, 5.194, 1.944], [10.699, 8.958, 9.03], [6.333, 2.513, 4.484], [7.702, 9.658, 9.237], [0.966, 4.555, 5.419], [9.567, 3.6, 0.617], [6.251, 6.511, 4.09], [7.242, 7.548, 1.138], [0.089, 6.629, 7.143]]}}, "structure_relaxed_by_dft": {"cubic_cell_side_angstrom": 10.691, "positions_angstrom": {"Ge": [[8.787, 0.499, 5.106], [9.036, 6.154, 9.472], [5.798, 4.581, 6.371], [10.094, 7.904, 1.374]], "O": [[7.717, 3.962, 0.793], [3.431, 3.136, 1.974], [7.543, 2.555, 8.777], [1.593, 6.182, 8.417], [5.091, 5.556, 2.907], [6.521, 8.29, 9.923], [8.559, 8.887, 1.924], [6.233, 6.235, 6.0], [3.173, 8.706, 10.494], [4.04, 9.702, 6.462], [2.973, 8.242, 2.79], [2.081, 1.403, 6.028], [5.379, 5.575, 0.13], [7.19, 3.601, 5.878], [1.432, 9.824, 8.057], [4.695, 3.704, 5.174], [9.185, 1.593, 0.845], [1.536, 9.065, 5.113], [5.322, 2.75, 10.289], [9.594, 1.455, 6.344], [0.464, 3.458, 1.684], [4.45, 10.615, 9.255], [4.292, 7.547, 8.116], [7.502, 5.663, 8.833], [7.948, 6.643, 3.273], [4.987, 1.752, 7.101], [0.115, 6.713, 2.491], [6.053, 8.52, 4.56], [9.573, 7.432, 8.369], [0.258, 9.411, 2.063], [9.665, 0.923, 3.587], [1.575, 0.625, 0.341], [2.306, 3.481, 9.866], [0.487, 8.07, 10.653], [1.908, 0.34, 3.235], [9.965, 3.991, 4.456], [4.171, 10.543, 1.603], [6.994, 0.012, 7.754], [9.451, 10.399, 9.2], [2.036, 5.204, 3.78], [4.912, 4.755, 7.877], [2.159, 4.075, 6.864], [6.682, 0.28, 10.648], [4.595, 0.442, 4.206], [5.539, 8.23, 1.698], [10.193, 4.863, 9.913], [7.108, 0.754, 4.868], [3.38, 6.796, 5.608], [8.848, 6.846, 0.426], [0.104, 2.16, 8.674], [0.258, 6.582, 5.222], [6.196, 2.529, 2.573], [9.226, 9.482, 5.02], [2.705, 5.809, 0.802], [10.247, 4.656, 7.181]], "Sn": [[5.855, 1.419, 8.862], [3.301, 9.28, 8.351], [2.841, 10.616, 4.994], [0.929, 4.079, 8.579], [1.968, 7.223, 4.297], [2.212, 9.838, 1.525], [5.207, 9.564, 0.159]], "Zn": [[8.769, 1.287, 8.148], [9.184, 10.688, 1.806], [5.746, 0.128, 6.164], [9.037, 3.559, 6.235], [4.893, 9.325, 3.247], [7.947, 8.495, 3.969], [4.23, 6.723, 1.53], [0.852, 0.941, 7.39], [0.237, 9.927, 3.948], [3.733, 4.3, 3.547], [6.212, 4.457, 1.819], [10.378, 2.626, 3.187], [5.722, 6.596, 9.139], [3.481, 2.731, 6.6], [3.237, 5.832, 7.329], [2.009, 6.941, 10.158], [2.004, 2.435, 0.844], [7.138, 1.976, 0.895], [9.574, 5.842, 3.863], [10.558, 0.973, 10.257], [4.965, 7.831, 6.138], [3.929, 4.181, 10.672], [6.747, 4.101, 9.718], [4.459, 1.593, 2.473], [1.319, 5.163, 1.922], [10.679, 8.937, 8.986], [6.305, 2.503, 4.481], [7.701, 9.607, 9.213], [0.955, 4.532, 5.391], [9.544, 3.616, 0.626], [6.198, 6.492, 4.108], [7.211, 7.43, 1.232], [0.05, 6.626, 7.09]]}}, "run_times": ["r²SCAN response to a field in our DFT code, 4 runs (99 atoms): 26 to 35 s each on one H100."]}